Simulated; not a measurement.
{"formula": "Sr2CdI6", "space_group": "P-31m", "property": "one free layer's structure and bands, and the energy to peel it off the crystal", "method": {"name": "r²SCAN+rVV10, with HSE06 for the gap that is marked so", "program": "dft", "known_error": "In our tests its exfoliation energies lay within the wide scatter of measurements for three crystals and 35% under the one measurement for a fourth, the gaps of 11 monolayers were on average a fifth narrower than tunnelling spectra give on a substrate (which itself narrows them), and the ionisation energies of three dichalcogenides were within 0.15 eV of the usual values on a substrate, so that with the narrow gaps their affinities came out 0.4 to 0.6 eV too large, while wide-gap BN's ionisation energy was 1.5 eV too small. Those tests were all without HSE06."}, "notes": ["The layer's other figures leave out spin–orbit coupling.", "The shortest contact between the crystal's layers is I–I.", "The layer was relaxed with about 14 Å of vacuum between its images, keeping its symmetry, and wasn't tested for distortions or unstable vibrations. Its cell is converged to about 0.3% by its stress, with any steps made between relaxations in fixed cells.", "The space group and the ground state are the bulk crystal's, as are the sizes of the errors in the later notes, though their warnings about the method hold for the layer too.", "The remaining notes are on the crystal's structure and ground state.", "The gap of a halide in r²SCAN+rVV10 is typically 25 to 35% too narrow, by our tests.", "With spin–orbit coupling a gap in r²SCAN+rVV10 is usually too narrow, so it needn't be nearer the real one than the gap without."], "caution": "Some of these results are doubtful; see the notes after them.", "structure": {"free_layer": {"layer_group_in_its_standard_setting": "p-31m", "cell": {"a": 7.921, "b": 7.921, "gamma": 120.0}, "columns": ["element", "x", "y", "height_Å"], "atoms": [["Sr", 0.3333, 0.6667, 0.0], ["Sr", 0.6667, 0.3333, 0.0], ["Cd", 0.0, 0.0, 0.0], ["I", 0.0, 0.3087, -1.787], ["I", 0.3087, 0.0, -1.787], ["I", 0.6914, 0.6914, -1.787], ["I", 0.0, 0.6914, 1.787], ["I", 0.3087, 0.3087, 1.787], ["I", 0.6914, 0.0, 1.787]], "relaxed_in": "r²SCAN+rVV10"}, "bulk_crystal": {"cell": {"a": 7.921, "c": 7.033}, "sites": [["Sr", "2c", "1/3", "2/3", 0], ["Cd", "1a", 0, 0, 0], ["I", "6k", 0.3097, 0, 0.2536]], "relaxed_in": "r²SCAN+rVV10", "starting_structure": "a calculated one, made by putting other elements into a structure from the Materials Project or the Crystallography Open Database and relaxing it with the learned potential PET-OMat"}}, "values": {"exfoliation_energy_meV_per_Å2": 9.7, "exfoliation_energy_meV_per_atom": 58, "exfoliation_energy_from_a_better_stacking_meV_per_Å2": 10.1, "layer_band_gap_eV": 3.49, "layer_gap_is_direct": null, "layer_least_direct_gap_eV": 3.54, "layer_least_direct_gap_at": "K", "layer_band_gap_hse06_eV": 4.07, "layer_band_gap_with_spin_orbit_eV": 3.18, "layer_ionisation_energy_eV": 7.09, "layer_electron_affinity_eV": 3.6, "layer_magnetic_order": "none", "layer_thickness_between_outermost_nuclei_Å": 3.57, "layer_strain_when_freed_percent": 0.0, "layer_spacing_in_the_crystal_Å": 7.03, "shortest_contact_between_layers_Å": 4.25}, "ground_state": {"method": "r²SCAN+rVV10", "program": "dft", "energy_above_hull_meV_per_atom": 31, "magnetic_order": "none"}, "notes_on_the_results": {"notes": ["By an estimate from runs of rigid layers, the crystal would gain 0.4 meV/Å² by sliding its layers to another stacking.", "The layer's gap comes out indirect, with its valence top at a point 0.3 of the way from Γ to K and its conduction bottom at K, but by under 0.1 eV, too little for the method to settle.", "In HSE06, by the DFT code, at the same positions and without spin–orbit coupling, the layer's gap is 4.07 eV, direct or nearly so. The crystal's gap in HSE06 is 3.41 eV.", "In the DFT code's r²SCAN+rVV10, the layer's gap is 3.18 eV with spin–orbit coupling and 3.49 eV without."]}, "run_times": {"this_property": ["r²SCAN+rVV10 single point, 10 runs (9 atoms): from 7 s (36 k-points) to 19 s (12 k-points, cell with vacuum) on 4 vCPUs (Intel Xeon), summing to 2.0 min.", "r²SCAN+rVV10 relaxation in a fixed cell, 2 runs (9 atoms, 9 k-points, cell with vacuum, 4 steps): 16 to 17 s each on 4 vCPUs (Intel Xeon).", "r²SCAN+rVV10 single point with band energies, 4 runs (9 atoms, 9 k-points, cell with vacuum): from 14 s to 21 s (both of those: bands at 31 k-points) on 16 vCPUs (Intel Xeon), summing to 66 s.", "HSE06 single point with band energies (9 atoms, 12 k-points, bands at 3 k-points, cell with vacuum): 36 s on 32 vCPUs (Intel Xeon).", "HSE06 single point with band energies (9 atoms, 36 k-points, bands at 2 k-points): 55 s on 16 vCPUs (Intel Xeon).", "r²SCAN+rVV10+SOC single point with band energies, 2 runs (9 atoms, 12 k-points, cell with vacuum): 21 s (with a search for the band edges over many further k-points) and 57 s (bands at 8 k-points) on 16 vCPUs (Intel Xeon).", "Together these used 83 vCPU-minutes."]}}